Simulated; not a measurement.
{"material": "amorphous AlNbO₄ on monolayer WSe₂", "family": "amorphous insulators on monolayer channels", "design": {"channel": "WSe2", "host": "Nb", "guest": "Al", "share": 0.5, "nitrogen": 0}, "what": "one cell of amorphous AlNbO₄", "formula": "Al18Nb18O72", "method": "Quenched from the melt with the learned potential PET-MAD, which also gave the vibrations, and relaxed with its cell in r²SCAN (our DFT code). The gap with vibrations is from one snapshot, so its difference from the gap at rest is noisy. A gap is at Γ. It passes over one filled level for every 20 anions, and up to as many empty ones that are spread over fewer than ten atoms. The number of empty levels that are passed over is 1 in r²SCAN, 1 in HSE06, and in dielectric-dependent PBE0 1 at rest and 4 in the snapshot. So those four gaps may not all end on the same level. With 1 empty level passed over in each, and the same filled ones, the gaps would be 3.88, 4.97, 6.37 and 5.99 eV. Our DFT code is version 0.2.0, and VASP is version 6.6.1, in our patched build r10. PET-MAD gives forces in two ways, as the gradient of its energy and by a quicker direct prediction, which needn't agree with it. This cell was quenched with the gradient, and the glasses in the method's own check against measurements with the direct forces. The optical permittivity is from r²SCAN in VASP.", "check_against_measurements": {"summary": "This method failed its check, against 20 barriers for holes by photoemission on MoS₂ and WS₂ of one or more layers. A change of insulator was 1.31 eV off (root mean square), where 0.5 was allowed and predicting no change gives 1.28. The values were 1.0 eV off, and the worst, one each of TiO₂ and ZnO, 2.5 eV. Three changes of channel on silica were 0.95 eV off, against 0.57. Six conduction edges by internal photoemission were from 0.4 eV too low to 1.4 eV too high. These figures are from before hydrogen was tethered to the anions in the melt. The channel's gap, which the barrier for electrons subtracts, is unchecked, as are the density, the permittivity and the bonds.", "properties": {}}, "caveats": ["By our own rule, a cell is partly crystallised if its cations' strongest Bragg peak is over half a perfect crystal's. Glassy ones have 0.15 to 0.4 of it, and some lie between.", "The hybrid's gaps of these glasses can miss those of real films by about 2 eV either way. Silica's is 9.9 eV against a measured 8.9 (Afanas'ev and Stesmans, 2000)."], "quench_ps": 13.8, "partly_crystallised": false, "density_g_cm3": 3.321, "optical_permittivity_zz": 3.154, "gap_ev": {"r2scan": 3.884, "hse06": 4.969, "dielectric_dependent_pbe0": 6.373, "dielectric_dependent_pbe0_with_vibrations": 6.173}, "cations": {"Al": {"anions_around": 4.278, "median_bond_angstrom": 1.781}, "Nb": {"anions_around": 4.778, "median_bond_angstrom": 1.877}}, "largest_force_left_ev_angstrom": 0.015, "structure_from_learned_potential": {"lattice_angstrom": [[11.841, 0.0, 0.0], [0.0, 11.841, 0.0], [0.0, 0.0, 11.841]], "sites_fractional": [["Nb", 0.3864, 0.0743, 0.6971], ["Al", 0.6253, 0.1166, 0.5228], ["Nb", 0.3452, 0.537, 0.9376], ["O", 0.0751, 0.5591, 0.1158], ["Al", 0.0722, 0.4564, 0.0047], ["O", 0.6432, 0.8734, 0.523], ["Al", 0.562, 0.875, 0.397], ["O", 0.2834, 0.0001, 0.6101], ["O", 0.6928, 0.6003, 0.9609], ["O", 0.0353, 0.008, 0.1761], ["O", 0.2532, 0.8525, 0.9306], ["Nb", 0.3007, 0.2684, 0.034], ["O", 0.1808, 0.5911, 0.6012], ["O", 0.3381, 0.5825, 0.4124], ["O", 0.1234, 0.8251, 0.7424], ["O", 0.9227, 0.4501, 0.5789], ["O", 0.428, 0.3238, 0.3603], ["O", 0.8091, 0.8437, 0.6774], ["Al", 0.4032, 0.7185, 0.4706], ["Nb", 0.2978, 0.2143, 0.3291], ["Al", 0.1107, 0.8501, 0.8856], ["Al", 0.0979, 0.3191, 0.3882], ["O", 0.338, 0.0897, 0.4096], ["O", 0.1046, 0.4021, 0.7286], ["Nb", 0.0151, 0.1111, 0.8338], ["O", 0.2685, 0.9702, 0.1323], ["O", 0.389, 0.6008, 0.8047], ["Al", 0.3082, 0.5373, 0.5543], ["Nb", 0.9006, 0.0706, 0.2336], ["O", 0.2341, 0.3763, 0.3631], ["O", 0.1903, 0.7494, 0.1729], ["O", 0.6153, 0.7013, 0.1646], ["O", 0.0309, 0.7822, 0.4992], ["O", 0.5227, 0.49, 0.2957], ["O", 0.1597, 0.3269, 0.0284], ["Nb", 0.7138, 0.9997, 0.9879], ["O", 0.96, 0.2464, 0.9029], ["Nb", 0.8694, 0.4888, 0.4352], ["O", 0.7314, 0.3425, 0.9626], ["Nb", 0.8619, 0.2712, 0.0274], ["Nb", 0.5977, 0.3336, 0.3488], ["O", 0.0035, 0.8034, 0.2538], ["O", 0.616, 0.2583, 0.4838], ["O", 0.8844, 0.0553, 0.386], ["O", 0.8693, 0.2168, 0.185], ["Nb", 0.3459, 0.9612, 0.9794], ["Nb", 0.1977, 0.3006, 0.6575], ["O", 0.9859, 0.5014, 0.8896], ["O", 0.9271, 0.6138, 0.3582], ["O", 0.8562, 0.6701, 0.1154], ["O", 0.5542, 0.9178, 0.25], ["Nb", 0.1543, 0.9036, 0.2192], ["O", 0.5523, 0.7146, 0.4043], ["O", 0.8204, 0.8334, 0.4245], ["O", 0.603, 0.0668, 0.0753], ["O", 0.6172, 0.2121, 0.2532], ["O", 0.4174, 0.7206, 0.2349], ["O", 0.9721, 0.3867, 0.368], ["O", 0.3476, 0.2164, 0.1768], ["O", 0.2652, 0.7862, 0.5294], ["O", 0.5711, 0.4807, 0.7832], ["Al", 0.3046, 0.6519, 0.1644], ["O", 0.9953, 0.6488, 0.6982], ["O", 0.8061, 0.4888, 0.7625], ["Al", 0.6265, 0.055, 0.2313], ["Nb", 0.6993, 0.4757, 0.87], ["Al", 0.7761, 0.9704, 0.456], ["O", 0.1233, 0.2673, 0.5274], ["O", 0.7327, 0.4238, 0.369], ["O", 0.6435, 0.034, 0.3927], ["O", 0.3111, 0.5079, 0.1863], ["O", 0.3341, 0.2179, 0.7203], ["O", 0.9481, 0.386, 0.0698], ["Al", 0.3588, 0.4628, 0.3184], ["Nb", 0.9728, 0.5052, 0.7332], ["Al", 0.5064, 0.6017, 0.7144], ["O", 0.909, 0.0516, 0.7425], ["O", 0.428, 0.6227, 0.5915], ["O", 0.8434, 0.0926, 0.9993], ["O", 0.7802, 0.6182, 0.5242], ["O", 0.3085, 0.3991, 0.6006], ["O", 0.0734, 0.9916, 0.9136], ["O", 0.395, 0.3791, 0.9681], ["O", 0.4659, 0.8793, 0.034], ["O", 0.4242, 0.8726, 0.4455], ["O", 0.7233, 0.845, 0.0147], ["Al", 0.2976, 0.943, 0.4722], ["Al", 0.5089, 0.8123, 0.1564], ["Al", 0.7808, 0.9866, 0.7113], ["Nb", 0.7222, 0.7481, 0.5876], ["O", 0.7672, 0.9996, 0.1961], ["O", 0.7496, 0.0561, 0.5815], ["O", 0.517, 0.0846, 0.615], ["O", 0.6194, 0.6933, 0.6938], ["O", 0.1959, 0.521, 0.9318], ["O", 0.6938, 0.0069, 0.8314], ["Al", 0.7248, 0.7048, 0.0625], ["Al", 0.5412, 0.6346, 0.2804], ["O", 0.0368, 0.7719, 0.9881], ["O", 0.3016, 0.13, 0.9656], ["Al", 0.9403, 0.7594, 0.3851], ["O", 0.1412, 0.1954, 0.312], ["Nb", 0.0089, 0.6966, 0.122], ["Nb", 0.1299, 0.7396, 0.6094], ["O", 0.3707, 0.6571, 0.03], ["O", 0.4137, 0.9968, 0.8334], ["O", 0.1265, 0.1664, 0.7445], ["O", 0.1935, 0.927, 0.3632]]}, "structure_after_r2scan": {"lattice_angstrom": [[11.994, 0.306, 0.23], [0.306, 11.377, 0.196], [0.23, 0.196, 12.143]], "sites_fractional": [["Nb", 0.3771, 0.0559, 0.692], ["Al", 0.6128, 0.1083, 0.5215], ["Nb", 0.3498, 0.5437, 0.9159], ["O", 0.0731, 0.5501, 0.1193], ["Al", 0.0724, 0.4682, 0.9955], ["O", 0.624, 0.845, 0.5327], ["Al", 0.568, 0.8714, 0.3978], ["O", 0.2744, 0.0075, 0.5984], ["O", 0.7054, 0.6157, 0.9669], ["O", 0.0388, 0.0116, 0.1763], ["O", 0.2451, 0.8359, 0.9443], ["Nb", 0.2918, 0.2633, 0.0237], ["O", 0.1991, 0.5898, 0.6186], ["O", 0.3462, 0.5784, 0.4225], ["O", 0.1208, 0.8136, 0.7531], ["O", 0.9168, 0.4315, 0.5894], ["O", 0.4227, 0.3292, 0.3485], ["O", 0.8013, 0.8431, 0.6888], ["Al", 0.4137, 0.714, 0.4708], ["Nb", 0.3028, 0.2158, 0.3183], ["Al", 0.1085, 0.8419, 0.8932], ["Al", 0.0951, 0.3045, 0.3952], ["O", 0.3472, 0.0871, 0.3994], ["O", 0.1036, 0.4009, 0.719], ["Nb", 0.9995, 0.1125, 0.8305], ["O", 0.2694, 0.9645, 0.1298], ["O", 0.367, 0.6404, 0.7913], ["Al", 0.3233, 0.5293, 0.5637], ["Nb", 0.9037, 0.0804, 0.2308], ["O", 0.2219, 0.3742, 0.3676], ["O", 0.1925, 0.7446, 0.1679], ["O", 0.6228, 0.7155, 0.161], ["O", 0.047, 0.7861, 0.5014], ["O", 0.552, 0.4858, 0.2762], ["O", 0.1495, 0.3253, 0.0184], ["Nb", 0.7213, 0.013, 0.977], ["O", 0.9504, 0.2666, 0.8835], ["Nb", 0.8656, 0.478, 0.4509], ["O", 0.719, 0.3584, 0.9618], ["Nb", 0.8581, 0.2886, 0.0128], ["Nb", 0.6009, 0.3376, 0.3485], ["O", 0.0108, 0.8003, 0.2676], ["O", 0.5908, 0.2548, 0.4838], ["O", 0.8875, 0.0761, 0.382], ["O", 0.8702, 0.2264, 0.1649], ["Nb", 0.3394, 0.9487, 0.9734], ["Nb", 0.1945, 0.2885, 0.6526], ["O", 0.9991, 0.5212, 0.8769], ["O", 0.9318, 0.6085, 0.3825], ["O", 0.8597, 0.6737, 0.1344], ["O", 0.5559, 0.9272, 0.2522], ["Nb", 0.1594, 0.9017, 0.2221], ["O", 0.5516, 0.7084, 0.3894], ["O", 0.8304, 0.8388, 0.4451], ["O", 0.6176, 0.0748, 0.0776], ["O", 0.6304, 0.2119, 0.2574], ["O", 0.4215, 0.7251, 0.2201], ["O", 0.9657, 0.3697, 0.3784], ["O", 0.3429, 0.2178, 0.1639], ["O", 0.2731, 0.7867, 0.5348], ["O", 0.5382, 0.501, 0.8225], ["Al", 0.3167, 0.6529, 0.1532], ["O", 0.9899, 0.6454, 0.674], ["O", 0.7987, 0.4957, 0.7713], ["Al", 0.6366, 0.0564, 0.2289], ["Nb", 0.6859, 0.4982, 0.8744], ["Al", 0.7911, 0.9851, 0.4533], ["O", 0.1238, 0.2509, 0.5298], ["O", 0.7341, 0.4101, 0.3899], ["O", 0.6496, 0.0203, 0.3983], ["O", 0.312, 0.5112, 0.1984], ["O", 0.326, 0.2034, 0.7286], ["O", 0.9348, 0.4094, 0.0463], ["Al", 0.3354, 0.4634, 0.3293], ["Nb", 0.9658, 0.5039, 0.7313], ["Al", 0.4966, 0.6175, 0.7223], ["O", 0.9015, 0.0553, 0.738], ["O", 0.444, 0.6118, 0.5903], ["O", 0.8491, 0.1024, 0.9806], ["O", 0.7703, 0.6089, 0.5356], ["O", 0.3097, 0.3819, 0.593], ["O", 0.0642, 0.9903, 0.9122], ["O", 0.381, 0.3711, 0.9509], ["O", 0.4714, 0.8875, 0.0308], ["O", 0.4285, 0.8718, 0.4439], ["O", 0.7465, 0.8552, 0.0084], ["Al", 0.2986, 0.9431, 0.4668], ["Al", 0.512, 0.829, 0.1567], ["Al", 0.7763, 0.9931, 0.7102], ["Nb", 0.7205, 0.7439, 0.6055], ["O", 0.78, 0.0002, 0.203], ["O", 0.7425, 0.0558, 0.5781], ["O", 0.5103, 0.0635, 0.614], ["O", 0.622, 0.6853, 0.7186], ["O", 0.2023, 0.5344, 0.937], ["O", 0.6883, 0.0252, 0.8279], ["Al", 0.7383, 0.7139, 0.0682], ["Al", 0.5462, 0.6358, 0.2668], ["O", 0.0313, 0.7702, 0.9997], ["O", 0.3004, 0.1188, 0.9577], ["Al", 0.9513, 0.758, 0.4016], ["O", 0.1498, 0.1885, 0.3113], ["Nb", 0.0108, 0.6964, 0.1355], ["Nb", 0.1379, 0.7409, 0.6158], ["O", 0.3881, 0.6394, 0.0231], ["O", 0.3948, 0.9625, 0.821], ["O", 0.116, 0.1594, 0.7438], ["O", 0.2031, 0.9227, 0.3593]]}, "run_times": ["r²SCAN and HSE06 on the channel in our DFT code, 2 runs (3 to 12 atoms): 24 to 45 s each on 16 vCPUs (AMD EPYC, Intel Xeon).", "melt and quench of the film with PET-MAD, 16 runs (138 atoms): 1,612 to 2,773 s each on 4 vCPUs (AMD EPYC).", "relaxation of the sheet on the film with PET-MAD and D3, 16 runs (174 atoms): 408 to 718 s each on 4 vCPUs (AMD EPYC).", "r²SCAN+rVV10 relaxation of the stack in our DFT code, 16 runs (174 atoms): 78 to 182 s each on 16 vCPUs (AMD EPYC).", "melt, quench and vibrations of the glass with PET-MAD, on its energy's gradient, 6 runs (108 atoms): 4,153 to 4,322 s each on 4 vCPUs (AMD EPYC).", "r²SCAN relaxation of the glass in our DFT code, 6 runs (108 atoms): 162 to 330 s each on 16 vCPUs (AMD EPYC, Intel Xeon).", "levels of the glass in our DFT code, once with HSE06 and twice with dielectric-dependent PBE0, 6 runs (108 atoms): 221 to 320 s each on 16 vCPUs (AMD EPYC, Intel Xeon)."]}